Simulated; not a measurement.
{"formula": "C17H12FNO", "space_group": "P-1", "property": "band gap under pressure", "method": {"name": "r²SCAN+rVV10, from cells of slightly less and more volume with the shape and atoms relaxed, at 0 K", "program": "dft", "known_error": "In our tests of r²SCAN on nine mostly stiff crystals without moments, the gap's dE/d ln V was on average 1.0 eV from the measured one and its dE/dP 7 meV per GPa, though a soft crystal's error per GPa can be many times that."}, "notes": ["Its molecules, chains or layers are only weakly bound to one another, so the modulus, and any slope per GPa, is rough.", "The remaining notes are on the crystal's structure and ground state.", "In a crystal of molecules, the gap in r²SCAN+rVV10 was typically 35 to 45% narrower than by G₀W₀ in our tests."], "values": {"gap_slope_with_pressure_meV_per_GPa": -176, "gap_slope_with_log_volume_eV": 2.03, "least_direct_gap_slope_with_log_volume_eV": 2.1, "hydrostatic_bulk_modulus_GPa": 11.5}, "structure": {"cell": {"a": 5.072, "b": 10.165, "c": 12.456, "alpha": 72.63, "beta": 80.79, "gamma": 81.94}, "sites": [["C", "2i", 0.0512, 0.1421, 0.1379], ["C", "2i", 0.0523, 0.0598, 0.7003], ["C", "2i", 0.0834, 0.9789, 0.8141], ["C", "2i", 0.1114, 0.9862, 0.3605], ["C", "2i", 0.1569, 0.2714, 0.5372], ["C", "2i", 0.2101, 0.1829, 0.1992], ["C", "2i", 0.1907, 0.5039, 0.3181], ["C", "2i", 0.1943, 0.1801, 0.6531], ["C", "2i", 0.2177, 0.5829, 0.2055], ["C", "2i", 0.2389, 0.1041, 0.3114], ["C", "2i", 0.2494, 0.0209, 0.8764], ["C", "2i", 0.3412, 0.536, 0.8256], ["C", "2i", 0.3591, 0.2152, 0.7162], ["C", "2i", 0.3687, 0.6144, 0.713], ["C", "2i", 0.3848, 0.1362, 0.8285], ["C", "2i", 0.3981, 0.4051, 0.3595], ["C", "2i", 0.4507, 0.5613, 0.1361], ["H", "2i", 0.0256, 0.2021, 0.0515], ["H", "2i", 0.0093, 0.5184, 0.3734], ["H", "2i", 0.0596, 0.661, 0.1724], ["H", "2i", 0.1366, 0.9268, 0.4466], ["H", "2i", 0.1622, 0.5512, 0.8826], ["H", "2i", 0.2081, 0.6911, 0.6808], ["H", "2i", 0.2691, 0.959, 0.9629], ["H", "2i", 0.314, 0.2751, 0.162], ["H", "2i", 0.3655, 0.1365, 0.3592], ["H", "2i", 0.4666, 0.3067, 0.6802], ["H", "2i", 0.4374, 0.7103, 0.4961], ["H", "2i", 0.5129, 0.1671, 0.8765], ["O", "2i", 0.0642, 0.7006, 0.4979], ["N", "2i", 0.3831, 0.3225, 0.4731], ["F", "2i", 0.4763, 0.6396, 0.0265]], "relaxed_in": "r²SCAN+rVV10", "starting_structure": "a measured one from the Crystallography Open Database"}, "ground_state": {"method": "r²SCAN+rVV10", "program": "dft", "energy_above_hull_meV_per_atom": 211, "band_gap_eV": 2.86, "magnetic_order": "none"}, "notes_on_the_results": {"notes": ["With 2% less and more volume (steps of 0.02 in ln V), and the shape and atoms relaxed, the pressure changes by +0.25 and −0.21 GPa, which is a bulk modulus of 11.5 GPa. Each 1% of volume changes a by 0.07%, b by 0.64% and c by 0.30%, and the angles too.", "The r²SCAN+rVV10 gap changes by −42 meV when squeezed and by +39 meV when stretched, so dE/d ln V is 2.03 eV and dE/dP is −176.3 meV per GPa.", "The least direct gap changes by −43 meV when squeezed and by +41 meV when stretched, so its dE/d ln V is 2.10 eV and its dE/dP is −182.1 meV per GPa.", "The remaining notes are on the crystal's structure and ground state.", "Its volume ends 5% smaller than in the measured structure from which it began. The calculation leaves out thermal and zero-point expansion."]}, "run_times": {"this_property": ["r²SCAN+rVV10 relaxation in a fixed cell, 11 runs (64 atoms, 80 k-points): from 35 s (1 step) to 3.5 min (8 steps) on 16 vCPUs (Intel Xeon), summing to 24 min.", "r²SCAN+rVV10 single point with band energies, 3 runs (64 atoms, 16 k-points): from 34 s to 48 s (both of those: bands at 52 k-points) on 16 vCPUs (Intel Xeon), summing to 2.0 min.", "Together these used 7.0 vCPU-hours."]}}